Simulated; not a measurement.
{"formula": "La5RhSn2", "space_group": "Pbam", "property": "plasma frequency and Fermi velocity", "method": {"name": "r²SCAN", "program": "The DFT code and BoltzTraP2 26.3.1", "known_error": "In our tests on 28 metals, its plasma frequencies missed the measured ones by 13% in the median and were mostly too high, most of all in the magnets Fe and FeSn, at 1.7 and 2.6 times the measured."}, "notes": ["BoltzTraP2 interpolated the bands from 525 irreducible k-points. The sums over the Fermi surface are at 300 K, without spin–orbit coupling. The plasma frequency is Drude's, unscreened. All electrons are taken to have one mean free path λ, which isn't calculated. Correlations that make electrons heavier are left out."], "values": {"plasma_frequency_eV": 1.83, "rms_fermi_velocity_1e5_m_per_s": 2.22, "resistivity_times_mean_free_path_1e-16_ohm_m2": 35.0, "lowest_plasma_frequency_eV": 1.45, "highest_plasma_frequency_eV": 2.09, "resistivity_times_mean_free_path_along_best_axis_1e-16_ohm_m2": 28.4, "resistivity_times_mean_free_path_along_worst_axis_1e-16_ohm_m2": 50.7}, "structure": {"cell": {"a": 8.382, "b": 12.638, "c": 4.858}, "sites": [["La", "2a", 0, 0, 0], ["La", "4g", 0.1257, 0.3029, 0], ["La", "4h", 0.1957, 0.5672, 0.5], ["Rh", "2c", 0, 0.5, 0], ["Sn", "4h", 0.0855, 0.8289, 0.5]], "relaxed_in": "r²SCAN", "starting_structure": "a calculated one from the Alexandria database"}, "ground_state": {"method": "r²SCAN", "program": "dft", "energy_above_hull_meV_per_atom": 0, "magnetic_order": "none"}, "notes_on_the_results": {"notes": ["The plasma frequency is 2.09 eV along c, 1.90 along a and 1.45 along b, with a root mean square of 1.83. On their own k-mesh, these sums have 0.84 states per eV and atom at the Fermi level.", "The resistivity times λ is 28.4 × 10⁻¹⁶ Ω m² along c, 32.4 along a and 50.7 along b, with a harmonic mean of 35.0."]}, "run_times": {"this_property": ["r²SCAN single point with band energies, 7 runs (16 atoms, 96 k-points): from 22 s (bands at 36 k-points) to 66 s (bands at 320 k-points) on 16 vCPUs (AMD EPYC), summing to 5.9 min.", "BoltzTraP2, band interpolation and Boltzmann transport, 4 runs (16 atoms, 11 bands): from 2 s (36 irreducible k-points) to 3 s (525 irreducible k-points) on 4 vCPUs (Intel Xeon), summing to 10 s.", "Together these used 95 vCPU-minutes."]}}